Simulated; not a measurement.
{"formula": "RbBaDyBr6", "space_group": "P-31c", "property": "relaxed structure and formation energy", "method": {"name": "r²SCAN+rVV10", "program": "our DFT code"}, "notes": ["A learned potential took the relaxation's first steps, and DFT finished it. No distortion of lower symmetry was looked for, except any that an order of spins or orbitals brings, so the crystal may be unstable against one.", "The hull is built from a list of measured and predicted phases of these elements, in the same method. Most of those were relaxed by a learned potential and then loosely by DFT, which in a few left the potential's cell as it was.", "Our list of phases has no other structure of this formula, so none was compared.", "Dy is calculated as trivalent, with its 4f electrons held in the core, so their moment and levels are left out. Its PAW file is pslibrary's, regenerated with an added f projector that was set by agreement with VASP.", "Holding 4f in the core leaves false steps in formation energy from one lanthanide to the next. The energy above the hull mostly cancels these steps. A frozen 4f shell overstates the lanthanides' contraction. In our r²SCAN tests against measured cells, insulators' volumes were typically 2% too large with Pr or Nd and 1 to 2% too small with Dy to Tm, against 0.5% too large with Y, La or Lu.", "The gap in r²SCAN+rVV10 is usually too narrow, but the 4f levels that are left out, above all Pr's and Tb's, can really lie inside a wide gap, and make the real one narrower still."], "values": {"formation_energy_eV_per_atom": -2.205, "energy_above_hull_meV_per_atom": 65, "band_gap_eV": 4.97, "gap_is_direct": false, "least_direct_gap_eV": 5.05, "density_g_per_cm3": 3.98, "volume_Å3_per_atom": 40.12, "magnetic_order_without_4f_moments": "none", "dimensions_of_bonding": 3, "is_polar": false, "nearest_neighbours_Å": {"Dy–Br": 2.79, "Ba–Br": 3.21, "Rb–Br": 3.38}, "neighbours": {"Rb": "6 Br at 3.38 Å [RbBr₆ octahedron, angles 83 to 97°]", "Ba": "6 Br at 3.21 Å [BaBr₆ octahedron, angles 74 to 97°]", "Dy": "6 Br at 2.79 Å [DyBr₆ octahedron]", "Br": "1 Dy at 2.79 Å, 1 Ba at 3.21 Å and 1 Rb at 3.38 Å"}, "lowest_mixture_of_other_formulas": [{"formula": "Rb2DyBr5", "space_group": "Pnma", "share_of_atoms": 0.444, "formation_energy_eV_per_atom": -2.123, "structure_is_by_analogy": true}, {"formula": "BaBr2", "space_group": "Pnma", "share_of_atoms": 0.333, "formation_energy_eV_per_atom": -2.556, "structure_is_from": "the Materials Project"}, {"formula": "DyBr3", "space_group": "Cmcm", "share_of_atoms": 0.222, "formation_energy_eV_per_atom": -2.133, "structure_is_by_analogy": true}], "energy_above_that_mixture_meV_per_atom": 65}, "structure": {"cell": {"a": 7.943, "c": 13.219}, "sites": [["Rb", "2b", 0, 0, 0], ["Ba", "2c", "1/3", "2/3", 0.25], ["Dy", "2d", "2/3", "1/3", 0.25], ["Br", "12i", 0.0397, 0.3869, 0.6279]], "relaxed_in": "r²SCAN+rVV10", "before_relaxation": {"source": "a calculated one from the Alexandria database", "space_group": "P-31c", "cell": {"a": 8.032, "c": 14.172}, "sites": [["Rb", "2b", 0, 0, 0], ["Ba", "2c", "1/3", "2/3", 0.25], ["Dy", "2d", "2/3", "1/3", 0.25], ["Br", "12i", 0.0403, 0.3875, 0.6348]]}}, "notes_on_the_results": {"notes": ["Through its 6 Br, Ba shares edges with 3 Dy. Through its 6 Br, Dy shares edges with 3 Ba. That count leaves out Rb.", "The formation energy is relative to bcc Rb, bcc Ba, hcp Dy (taken without spin, though weak 5d moments would lower that metal by about 20 meV per atom in r²SCAN with 4f frozen) and solid Br₂.", "No moments survive from a start with parallel spins.", "The band gap is indirect, from Γ to M. The least direct gap lies at M."], "on_the_method": {"known_error": "On compounds with a large volume per atom in our tests, it missed measured formation enthalpies by 0.06 eV per atom and volumes by 1.7% on average. Its competing phases and elements may have used any of our builds. Put on one zero, their energies agreed within 0.13 meV per atom in nine of ten, but about one magnetic run in fifty ended in another state."}}, "run_times": {"relaxation_and_ground_state": ["The learned potential PET-OMat, first guess at the structure, which DFT may not use (18 atoms): 12 s on 4 vCPUs (AMD EPYC).", "Our DFT code, r²SCAN+rVV10 single point (18 atoms, 18 k-points, spin-polarised): 67 s on 4 vCPUs (Intel Xeon).", "Our DFT code, r²SCAN+rVV10 relaxation, 3 runs (18 atoms): from 7 s (75 k-points, 2 steps) to 14 s (18 k-points, 6 steps) on 16 vCPUs, summing to 30 s.", "Our DFT code, r²SCAN+rVV10 single point with band energies, 2 runs (18 atoms, 18 k-points): 11 s (bands at 20 k-points) and 12 s (bands at 33 k-points) on 16 vCPUs (Intel Xeon).", "Together these used 19 vCPU-minutes."]}}